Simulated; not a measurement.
{"material": "amorphous Si₀.₉B₀.₁O₁.₉₅ on 4H-SiC", "family": "amorphous insulators on GaN and silicon carbide", "design": {"channel": "4H-SiC", "host": "Si", "guest": "B", "share": 0.1, "nitrogen": 0}, "what": "one periodic stack of amorphous Si₀.₉B₀.₁O₁.₉₅ and 4H-SiC(0001), with two interfaces", "formula": "B4C120H24O84Si153", "method": "Quenched from the melt with the learned potential PET-MAD, and partly relaxed in r²SCAN with the channel's inner planes held. The barriers use this stack's line-up, HSE06 edges for the channel, and dielectric-dependent PBE0 edges for the vibrating glass. The channel is two mirrored halves, whose backs are capped with hydrogen and face each other across a gap.", "check_against_measurements": {"summary": "Barriers for holes were compared with 18 photoemission values from three groups, mostly of simple oxides on GaN. A change of insulator within one group's values was 0.63 eV off, against 1.03 eV for predicting no change, but among the metal oxides alone it was hardly better than predicting no change. Barriers for electrons failed the same check (1.6 eV off, no better than no change), and oxynitrides, the interface's own dipole and the other properties are unchecked.", "properties": {"barrier for holes": {"bar": "missed, with an error in a change of 0.63 eV, where 0.5 was allowed and predicting no change gives 1.03", "least_change_taken_as_resolved": "0.65 eV"}}, "failed": {"barrier for electrons": "an error in a change of 1.63 eV, against a bar of 0.50 and 1.60 for predicting no change"}}, "known_limit": "Against 12 measured cases on GaN and SiC, ten of this method's conduction edges were within about 0.8 eV, as often high as low. MgO's was about 3 eV too low, and that of an oxide of Al and Ti 1.5 eV too high. So a change in the barrier for electrons between insulators was no better than predicting none.", "caveats": ["By our own rule, a cell is partly crystallised if its cations' strongest Bragg peak is over half a perfect crystal's. Glassy ones have 0.15 to 0.4 of it, and some lie between.", "The hybrid's gaps of these glasses can miss those of real films by about 2 eV either way. Silica's is 9.9 eV against a measured 8.9 (Afanas'ev and Stesmans, 2000), and MgO's barriers on GaN are 2.3 eV for holes and 0.1 for electrons, against a measured 1.2 and 2.8 (Supardan and colleagues, 2019)."], "against_photoemission": "This very pair wasn't compared. In the check's SiO₂ on 4H-SiC, the insulator's conduction edge over the channel's valence edge is 0.13 eV above one group's measured value, and the barrier for holes is 0.88 eV above one group's measured value. This design may miss by another amount.", "quench_ps": 13.8, "partly_crystallised": false, "strongest_bragg_peak_of_the_cations": 0.268, "barriers_ev": {"electrons": 2.875, "holes": 4.008}, "r2scan_gap_at_one_k_point_ev": 3.145, "largest_force_left_ev_angstrom": 0.057, "structure_from_learned_potential": {"lattice_angstrom": [[9.228, 5.328, 0.0], [-9.228, 5.328, 0.0], [0.0, 0.0, 46.58]], "sites_fractional": [["Si", 0.9937, 0.5016, 0.5879], ["Si", 0.1603, 0.8321, 0.5931], ["Si", 0.0021, 0.018, 0.5888], ["Si", 0.1696, 0.3413, 0.5872], ["Si", 0.3324, 0.6698, 0.5873], ["Si", 0.3273, 0.1691, 0.5891], ["Si", 0.4972, 0.5045, 0.5878], ["Si", 0.6673, 0.8438, 0.5897], ["Si", 0.501, 0.0049, 0.5889], ["Si", 0.6632, 0.3351, 0.5849], ["Si", 0.8301, 0.6685, 0.5879], ["Si", 0.8315, 0.1725, 0.5866], ["C", 0.1633, 0.6702, 0.5763], ["C", 0.3293, 0.9999, 0.5777], ["C", 0.1682, 0.1744, 0.5735], ["C", 0.3335, 0.5053, 0.573], ["C", 0.4993, 0.8377, 0.5751], ["C", 0.4948, 0.3352, 0.5749], ["C", 0.6654, 0.6735, 0.5762], ["C", 0.8326, 0.0049, 0.5744], ["C", 0.6636, 0.1686, 0.5732], ["C", 0.8314, 0.5041, 0.5726], ["C", 0.9995, 0.8413, 0.5778], ["C", 0.0003, 0.338, 0.5751], ["Si", 0.1659, 0.6679, 0.5349], ["Si", 0.332, 0.9992, 0.5355], ["Si", 0.1671, 0.168, 0.5338], ["Si", 0.3334, 0.5007, 0.5335], ["Si", 0.5002, 0.8341, 0.5345], ["Si", 0.4982, 0.3334, 0.5342], ["Si", 0.6664, 0.6683, 0.5347], ["Si", 0.8332, 0.0003, 0.5342], ["Si", 0.6659, 0.1663, 0.5335], ["Si", 0.8334, 0.5008, 0.5333], ["Si", 0.0006, 0.8351, 0.5355], ["Si", 0.0002, 0.3342, 0.5342], ["C", 0.1667, 0.5, 0.5209], ["C", 0.3333, 0.8333, 0.5209], ["C", 0.1667, 1.0, 0.5209], ["C", 0.3333, 0.3333, 0.5209], ["C", 0.5, 0.6667, 0.5209], ["C", 0.5, 0.1667, 0.5209], ["C", 0.6667, 0.5, 0.5209], ["C", 0.8333, 0.8333, 0.5209], ["C", 0.6667, 1.0, 0.5209], ["C", 0.8333, 0.3333, 0.5209], ["C", 0.0, 0.6667, 0.5209], ["C", 0.0, 0.1667, 0.5209], ["Si", 0.1667, 0.5, 0.4802], ["Si", 0.3333, 0.8333, 0.4802], ["Si", 0.1667, 1.0, 0.4802], ["Si", 0.3333, 0.3333, 0.4802], ["Si", 0.5, 0.6667, 0.4802], ["Si", 0.5, 0.1667, 0.4802], ["Si", 0.6667, 0.5, 0.4802], ["Si", 0.8333, 0.8333, 0.4802], ["Si", 0.6667, 1.0, 0.4802], ["Si", 0.8333, 0.3333, 0.4802], ["Si", 0.0, 0.6667, 0.4802], ["Si", 0.0, 0.1667, 0.4802], ["C", 0.1667, 0.6667, 0.4667], ["C", 0.3333, 0.0, 0.4667], ["C", 0.1667, 0.1667, 0.4667], ["C", 0.3333, 0.5, 0.4667], ["C", 0.5, 0.8333, 0.4667], ["C", 0.5, 0.3333, 0.4667], ["C", 0.6667, 0.6667, 0.4667], ["C", 0.8333, 0.0, 0.4667], ["C", 0.6667, 0.1667, 0.4667], ["C", 0.8333, 0.5, 0.4667], ["C", 0.0, 0.8333, 0.4667], ["C", 0.0, 0.3333, 0.4667], ["Si", 0.1667, 0.6667, 0.4262], ["Si", 0.3333, 0.0, 0.4262], ["Si", 0.1667, 0.1667, 0.4262], ["Si", 0.3333, 0.5, 0.4262], ["Si", 0.5, 0.8333, 0.4262], ["Si", 0.5, 0.3333, 0.4262], ["Si", 0.6667, 0.6667, 0.4262], ["Si", 0.8333, 0.0, 0.4262], ["Si", 0.6667, 0.1667, 0.4262], ["Si", 0.8333, 0.5, 0.4262], ["Si", 0.0, 0.8333, 0.4262], ["Si", 0.0, 0.3333, 0.4262], ["C", 1.0, 0.5, 0.4128], ["C", 0.1667, 0.8333, 0.4128], ["C", 0.0, 0.0, 0.4128], ["C", 0.1667, 0.3333, 0.4128], ["C", 0.3333, 0.6667, 0.4128], ["C", 0.3333, 0.1667, 0.4128], ["C", 0.5, 0.5, 0.4128], ["C", 0.6667, 0.8333, 0.4128], ["C", 0.5, 1.0, 0.4128], ["C", 0.6667, 0.3333, 0.4128], ["C", 0.8333, 0.6667, 0.4128], ["C", 0.8333, 0.1667, 0.4128], ["Si", 1.0, 0.5, 0.3721], ["Si", 0.1667, 0.8333, 0.3721], ["Si", 0.0, 0.0, 0.3721], ["Si", 0.1667, 0.3333, 0.3721], ["Si", 0.3333, 0.6667, 0.3721], ["Si", 0.3333, 0.1667, 0.3721], ["Si", 0.5, 0.5, 0.3721], ["Si", 0.6667, 0.8333, 0.3721], ["Si", 0.5, 1.0, 0.3721], ["Si", 0.6667, 0.3333, 0.3721], ["Si", 0.8333, 0.6667, 0.3721], ["Si", 0.8333, 0.1667, 0.3721], ["C", 0.1667, 0.6667, 0.3586], ["C", 0.3333, 0.0, 0.3586], ["C", 0.1667, 0.1667, 0.3586], ["C", 0.3333, 0.5, 0.3586], ["C", 0.5, 0.8333, 0.3586], ["C", 0.5, 0.3333, 0.3586], ["C", 0.6667, 0.6667, 0.3586], ["C", 0.8333, 0.0, 0.3586], ["C", 0.6667, 0.1667, 0.3586], ["C", 0.8333, 0.5, 0.3586], ["C", 0.0, 0.8333, 0.3586], ["C", 0.0, 0.3333, 0.3586], ["H", 0.1667, 0.6667, 0.3356], ["H", 0.3333, 0.0, 0.3356], ["H", 0.1667, 0.1667, 0.3356], ["H", 0.3333, 0.5, 0.3356], ["H", 0.5, 0.8333, 0.3356], ["H", 0.5, 0.3333, 0.3356], ["H", 0.6667, 0.6667, 0.3356], ["H", 0.8333, 0.0, 0.3356], ["H", 0.6667, 0.1667, 0.3356], ["H", 0.8333, 0.5, 0.3356], ["H", 0.0, 0.8333, 0.3356], ["H", 0.0, 0.3333, 0.3356], ["Si", 0.9999, 0.4969, 0.9985], ["Si", 0.1678, 0.8351, 0.0001], ["Si", 0.0032, 0.9986, 0.0012], ["Si", 0.1691, 0.3312, 0.9967], ["Si", 0.3469, 0.6785, 0.997], ["Si", 0.3414, 0.1745, 0.9987], ["Si", 0.5042, 0.5032, 0.0014], ["Si", 0.6719, 0.8341, 0.0033], ["Si", 0.5052, 0.0037, 0.0016], ["Si", 0.6679, 0.3385, 0.9996], ["Si", 0.8384, 0.6699, 0.001], ["Si", 0.8357, 0.1635, 0.0011], ["C", 0.1717, 0.6672, 0.0107], ["C", 0.3362, 0.0037, 0.0123], ["C", 0.1713, 0.1688, 0.0122], ["C", 0.3341, 0.5035, 0.011], ["C", 0.5043, 0.8367, 0.0151], ["C", 0.5029, 0.336, 0.0148], ["C", 0.6708, 0.667, 0.0146], ["C", 0.8385, 0.0005, 0.0151], ["C", 0.6712, 0.1722, 0.0133], ["C", 0.8367, 0.5014, 0.013], ["C", 0.0036, 0.834, 0.0153], ["C", 0.0043, 0.3331, 0.0123], ["Si", 0.1678, 0.6665, 0.053], ["Si", 0.3334, 0.001, 0.0537], ["Si", 0.1679, 0.1676, 0.0535], ["Si", 0.3326, 0.5007, 0.053], ["Si", 0.4998, 0.8332, 0.0547], ["Si", 0.5003, 0.3334, 0.0545], ["Si", 0.6675, 0.6664, 0.0547], ["Si", 0.8344, 0.0002, 0.0549], ["Si", 0.6675, 0.168, 0.054], ["Si", 0.8339, 0.5001, 0.0538], ["Si", 0.0006, 0.8334, 0.0548], ["Si", 0.0014, 0.3336, 0.0535], ["C", 0.1667, 0.5, 0.0675], ["C", 0.3333, 0.8333, 0.0675], ["C", 0.1667, 1.0, 0.0675], ["C", 0.3333, 0.3333, 0.0675], ["C", 0.5, 0.6667, 0.0675], ["C", 0.5, 0.1667, 0.0675], ["C", 0.6667, 0.5, 0.0675], ["C", 0.8333, 0.8333, 0.0675], ["C", 0.6667, 1.0, 0.0675], ["C", 0.8333, 0.3333, 0.0675], ["C", 0.0, 0.6667, 0.0675], ["C", 0.0, 0.1667, 0.0675], ["Si", 0.1667, 0.5, 0.1081], ["Si", 0.3333, 0.8333, 0.1081], ["Si", 0.1667, 1.0, 0.1081], ["Si", 0.3333, 0.3333, 0.1081], ["Si", 0.5, 0.6667, 0.1081], ["Si", 0.5, 0.1667, 0.1081], ["Si", 0.6667, 0.5, 0.1081], ["Si", 0.8333, 0.8333, 0.1081], ["Si", 0.6667, 1.0, 0.1081], ["Si", 0.8333, 0.3333, 0.1081], ["Si", 0.0, 0.6667, 0.1081], ["Si", 0.0, 0.1667, 0.1081], ["C", 0.1667, 0.6667, 0.1217], ["C", 0.3333, 0.0, 0.1217], ["C", 0.1667, 0.1667, 0.1217], ["C", 0.3333, 0.5, 0.1217], ["C", 0.5, 0.8333, 0.1217], ["C", 0.5, 0.3333, 0.1217], ["C", 0.6667, 0.6667, 0.1217], ["C", 0.8333, 0.0, 0.1217], ["C", 0.6667, 0.1667, 0.1217], ["C", 0.8333, 0.5, 0.1217], ["C", 0.0, 0.8333, 0.1217], ["C", 0.0, 0.3333, 0.1217], ["Si", 0.1667, 0.6667, 0.1622], ["Si", 0.3333, 0.0, 0.1622], ["Si", 0.1667, 0.1667, 0.1622], ["Si", 0.3333, 0.5, 0.1622], ["Si", 0.5, 0.8333, 0.1622], ["Si", 0.5, 0.3333, 0.1622], ["Si", 0.6667, 0.6667, 0.1622], ["Si", 0.8333, 0.0, 0.1622], ["Si", 0.6667, 0.1667, 0.1622], ["Si", 0.8333, 0.5, 0.1622], ["Si", 0.0, 0.8333, 0.1622], ["Si", 0.0, 0.3333, 0.1622], ["C", 1.0, 0.5, 0.1756], ["C", 0.1667, 0.8333, 0.1756], ["C", 0.0, 0.0, 0.1756], ["C", 0.1667, 0.3333, 0.1756], ["C", 0.3333, 0.6667, 0.1756], ["C", 0.3333, 0.1667, 0.1756], ["C", 0.5, 0.5, 0.1756], ["C", 0.6667, 0.8333, 0.1756], ["C", 0.5, 1.0, 0.1756], ["C", 0.6667, 0.3333, 0.1756], ["C", 0.8333, 0.6667, 0.1756], ["C", 0.8333, 0.1667, 0.1756], ["Si", 1.0, 0.5, 0.2162], ["Si", 0.1667, 0.8333, 0.2162], ["Si", 0.0, 0.0, 0.2162], ["Si", 0.1667, 0.3333, 0.2162], ["Si", 0.3333, 0.6667, 0.2162], ["Si", 0.3333, 0.1667, 0.2162], ["Si", 0.5, 0.5, 0.2162], ["Si", 0.6667, 0.8333, 0.2162], ["Si", 0.5, 1.0, 0.2162], ["Si", 0.6667, 0.3333, 0.2162], ["Si", 0.8333, 0.6667, 0.2162], ["Si", 0.8333, 0.1667, 0.2162], ["C", 0.1667, 0.6667, 0.2298], ["C", 0.3333, 0.0, 0.2298], ["C", 0.1667, 0.1667, 0.2298], ["C", 0.3333, 0.5, 0.2298], ["C", 0.5, 0.8333, 0.2298], ["C", 0.5, 0.3333, 0.2298], ["C", 0.6667, 0.6667, 0.2298], ["C", 0.8333, 0.0, 0.2298], ["C", 0.6667, 0.1667, 0.2298], ["C", 0.8333, 0.5, 0.2298], ["C", 0.0, 0.8333, 0.2298], ["C", 0.0, 0.3333, 0.2298], ["H", 0.1667, 0.6667, 0.2527], ["H", 0.3333, 0.0, 0.2527], ["H", 0.1667, 0.1667, 0.2527], ["H", 0.3333, 0.5, 0.2527], ["H", 0.5, 0.8333, 0.2527], ["H", 0.5, 0.3333, 0.2527], ["H", 0.6667, 0.6667, 0.2527], ["H", 0.8333, 0.0, 0.2527], ["H", 0.6667, 0.1667, 0.2527], ["H", 0.8333, 0.5, 0.2527], ["H", 0.0, 0.8333, 0.2527], ["H", 0.0, 0.3333, 0.2527], ["Si", 0.7858, 0.2042, 0.6933], ["O", 0.1078, 0.9876, 0.7255], ["O", 0.8569, 0.6905, 0.966], ["O", 0.2091, 0.5032, 0.7196], ["Si", 0.6572, 0.3926, 0.6913], ["O", 0.3478, 0.2739, 0.7866], ["O", 0.9223, 0.1076, 0.7954], ["O", 0.8345, 0.1416, 0.9671], ["O", 0.8432, 0.8597, 0.8837], ["O", 0.7014, 0.0039, 0.8725], ["O", 0.6283, 0.8825, 0.7246], ["Si", 0.1024, 0.8328, 0.6622], ["O", 0.9219, 0.0211, 0.8432], ["O", 0.9482, 0.4528, 0.8585], ["Si", 0.2493, 0.864, 0.8636], ["O", 0.4498, 0.1783, 0.8244], ["B", 0.9707, 0.8991, 0.7352], ["O", 0.1947, 0.3649, 0.6224], ["Si", 0.3372, 0.5109, 0.6355], ["O", 0.1567, 0.9425, 0.8745], ["O", 0.5281, 0.013, 0.6238], ["O", 0.4743, 0.6376, 0.7373], ["O", 0.7271, 0.4299, 0.8291], ["B", 0.5041, 0.7572, 0.721], ["O", 0.4123, 0.753, 0.6997], ["Si", 0.5113, 0.3603, 0.9512], ["O", 0.6713, 0.3447, 0.6195], ["O", 0.9359, 0.3429, 0.6818], ["O", 0.2119, 0.8292, 0.83], ["O", 0.5174, 0.4013, 0.9177], ["Si", 0.2739, 0.5996, 0.6906], ["O", 0.2222, 0.2368, 0.6716], ["Si", 0.3036, 0.3859, 0.8005], ["O", 0.8849, 0.9519, 0.745], ["O", 0.3703, 0.2082, 0.9636], ["Si", 0.8107, 0.486, 0.6332], ["O", 0.7198, 0.5313, 0.7124], ["O", 0.9533, 0.7187, 0.6786], ["O", 0.8467, 0.2959, 0.8065], ["Si", 0.0399, 0.1187, 0.8187], ["O", 0.6576, 0.9684, 0.9266], ["O", 0.3577, 0.1337, 0.7074], ["O", 0.9618, 0.5334, 0.7138], ["Si", 0.8127, 0.1193, 0.9326], ["O", 0.2739, 0.762, 0.7814], ["O", 0.16, 0.2942, 0.8213], ["Si", 0.2128, 0.6963, 0.8132], ["O", 0.813, 0.267, 0.9235], ["O", 0.645, 0.0383, 0.8217], ["O", 0.1458, 0.0513, 0.8128], ["Si", 0.3222, 0.4833, 0.7395], ["O", 0.6503, 0.3507, 0.9644], ["B", 0.0061, 0.4832, 0.691], ["O", 0.3922, 0.7222, 0.9618], ["O", 0.1774, 0.7064, 0.8801], ["Si", 0.4553, 0.6261, 0.8433], ["O", 0.5097, 0.4968, 0.9666], ["Si", 0.9853, 0.8413, 0.8855], ["Si", 0.4184, 0.4031, 0.8907], ["Si", 0.8892, 0.4391, 0.8255], ["O", 0.4391, 0.5073, 0.8192], ["O", 0.6236, 0.7667, 0.8446], ["O", 0.9697, 0.1414, 0.9211], ["O", 0.961, 0.4935, 0.6226], ["Si", 0.5959, 0.0469, 0.8552], ["O", 0.6701, 0.255, 0.7025], ["Si", 0.1268, 0.2915, 0.9266], ["O", 0.3281, 0.6618, 0.8312], ["O", 0.4789, 0.508, 0.6228], ["O", 0.0053, 0.8363, 0.9195], ["O", 0.3333, 0.6514, 0.6222], ["Si", 0.0022, 0.5918, 0.8795], ["O", 0.0228, 0.0789, 0.622], ["Si", 0.7694, 0.0072, 0.7403], ["O", 0.6754, 0.8799, 0.6248], ["O", 0.3009, 0.1609, 0.624], ["O", 0.5023, 0.3634, 0.6805], ["O", 0.3263, 0.0112, 0.7811], ["O", 0.9796, 0.4773, 0.9638], ["O", 0.9414, 0.5432, 0.9116], ["O", 0.0009, 0.9768, 0.9662], ["Si", 0.7787, 0.1255, 0.7986], ["O", 0.1295, 0.5835, 0.6759], ["B", 0.2953, 0.8856, 0.7676], ["O", 0.709, 0.0587, 0.7676], ["Si", 0.3461, 0.2714, 0.6961], ["O", 0.7053, 0.0711, 0.6701], ["O", 0.6371, 0.2109, 0.8626], ["Si", 0.0001, 0.8337, 0.9531], ["O", 0.4847, 0.3494, 0.8651], ["Si", 0.1606, 0.125, 0.6444], ["O", 0.1456, 0.8355, 0.9652], ["O", 0.2879, 0.8846, 0.7384], ["Si", 0.5509, 0.8738, 0.9537], ["Si", 0.6792, 0.0288, 0.6369], ["O", 0.0406, 0.568, 0.8103], ["O", 0.924, 0.7533, 0.7355], ["Si", 0.2445, 0.9677, 0.7147], ["Si", 0.7681, 0.9085, 0.8594], ["O", 0.0866, 0.9737, 0.661], ["O", 0.8158, 0.1661, 0.6212], ["O", 0.8404, 0.1453, 0.7193], ["O", 0.7769, 0.4561, 0.666], ["O", 0.8202, 0.6372, 0.6226], ["O", 0.1442, 0.8115, 0.6287], ["O", 0.2283, 0.8733, 0.6859], ["O", 0.9307, 0.6877, 0.8691], ["O", 0.4262, 0.9465, 0.8655], ["O", 0.2542, 0.3056, 0.9049], ["O", 0.3419, 0.5268, 0.6694], ["Si", 0.3156, 0.1239, 0.8019], ["Si", 0.5772, 0.3017, 0.8447], ["O", 0.4251, 0.5472, 0.8754], ["O", 0.2693, 0.4551, 0.7726], ["O", 0.3347, 0.3533, 0.7244], ["O", 0.0971, 0.4231, 0.9194], ["Si", 0.9533, 0.4251, 0.9306], ["Si", 0.8938, 0.6394, 0.7099], ["O", 0.6646, 0.8335, 0.9685], ["O", 0.1673, 0.3134, 0.9613], ["O", 0.5172, 0.9963, 0.9668]]}, "structure_after_r2scan": {"lattice_angstrom": [[9.228, 5.328, 0.0], [-9.228, 5.328, 0.0], [0.0, 0.0, 46.58]], "sites_fractional": [["Si", 0.9928, 0.4978, 0.5879], ["Si", 0.1597, 0.8278, 0.5927], ["Si", 0.0011, 0.0126, 0.5888], ["Si", 0.1685, 0.3374, 0.5872], ["Si", 0.3322, 0.6661, 0.5875], ["Si", 0.3263, 0.1646, 0.589], ["Si", 0.4967, 0.5003, 0.5876], ["Si", 0.6663, 0.8392, 0.5892], ["Si", 0.5005, 0.0013, 0.5887], ["Si", 0.6616, 0.3313, 0.5848], ["Si", 0.8287, 0.6641, 0.5882], ["Si", 0.8307, 0.1685, 0.5868], ["C", 0.163, 0.6665, 0.5765], ["C", 0.3289, 0.9966, 0.5776], ["C", 0.1671, 0.1706, 0.5737], ["C", 0.3328, 0.502, 0.5731], ["C", 0.4981, 0.8341, 0.575], ["C", 0.4936, 0.3314, 0.5748], ["C", 0.6649, 0.6698, 0.5761], ["C", 0.8324, 0.0018, 0.5744], ["C", 0.6634, 0.1659, 0.5733], ["C", 0.8305, 0.5009, 0.5727], ["C", 0.9982, 0.837, 0.5779], ["C", 0.9993, 0.3345, 0.5752], ["Si", 0.1659, 0.667, 0.535], ["Si", 0.3321, 0.9986, 0.5354], ["Si", 0.167, 0.1676, 0.534], ["Si", 0.3333, 0.5001, 0.5336], ["Si", 0.4998, 0.8334, 0.5345], ["Si", 0.4978, 0.3325, 0.5342], ["Si", 0.6664, 0.6676, 0.5347], ["Si", 0.8332, 0.9999, 0.5342], ["Si", 0.6659, 0.1659, 0.5336], ["Si", 0.8332, 0.5003, 0.5334], ["Si", 0.0001, 0.8342, 0.5355], ["Si", 0.9999, 0.3335, 0.5343], ["C", 0.1667, 0.5, 0.5209], ["C", 0.3333, 0.8333, 0.5209], ["C", 0.1667, 1.0, 0.5209], ["C", 0.3333, 0.3333, 0.5209], ["C", 0.5, 0.6667, 0.5209], ["C", 0.5, 0.1667, 0.5209], ["C", 0.6667, 0.5, 0.5209], ["C", 0.8333, 0.8333, 0.5209], ["C", 0.6667, 1.0, 0.5209], ["C", 0.8333, 0.3333, 0.5209], ["C", 0.0, 0.6667, 0.5209], ["C", 0.0, 0.1667, 0.5209], ["Si", 0.1667, 0.5, 0.4802], ["Si", 0.3333, 0.8333, 0.4802], ["Si", 0.1667, 1.0, 0.4802], ["Si", 0.3333, 0.3333, 0.4802], ["Si", 0.5, 0.6667, 0.4802], ["Si", 0.5, 0.1667, 0.4802], ["Si", 0.6667, 0.5, 0.4802], ["Si", 0.8333, 0.8333, 0.4802], ["Si", 0.6667, 1.0, 0.4802], ["Si", 0.8333, 0.3333, 0.4802], ["Si", 0.0, 0.6667, 0.4802], ["Si", 0.0, 0.1667, 0.4802], ["C", 0.1667, 0.6667, 0.4667], ["C", 0.3333, 0.0, 0.4667], ["C", 0.1667, 0.1667, 0.4667], ["C", 0.3333, 0.5, 0.4667], ["C", 0.5, 0.8333, 0.4667], ["C", 0.5, 0.3333, 0.4667], ["C", 0.6667, 0.6667, 0.4667], ["C", 0.8333, 0.0, 0.4667], ["C", 0.6667, 0.1667, 0.4667], ["C", 0.8333, 0.5, 0.4667], ["C", 0.0, 0.8333, 0.4667], ["C", 0.0, 0.3333, 0.4667], ["Si", 0.1667, 0.6667, 0.4262], ["Si", 0.3333, 0.0, 0.4262], ["Si", 0.1667, 0.1667, 0.4262], ["Si", 0.3333, 0.5, 0.4262], ["Si", 0.5, 0.8333, 0.4262], ["Si", 0.5, 0.3333, 0.4262], ["Si", 0.6667, 0.6667, 0.4262], ["Si", 0.8333, 0.0, 0.4262], ["Si", 0.6667, 0.1667, 0.4262], ["Si", 0.8333, 0.5, 0.4262], ["Si", 0.0, 0.8333, 0.4262], ["Si", 0.0, 0.3333, 0.4262], ["C", 1.0, 0.5, 0.4128], ["C", 0.1667, 0.8333, 0.4128], ["C", 0.0, 0.0, 0.4128], ["C", 0.1667, 0.3333, 0.4128], ["C", 0.3333, 0.6667, 0.4128], ["C", 0.3333, 0.1667, 0.4128], ["C", 0.5, 0.5, 0.4128], ["C", 0.6667, 0.8333, 0.4128], ["C", 0.5, 1.0, 0.4128], ["C", 0.6667, 0.3333, 0.4128], ["C", 0.8333, 0.6667, 0.4128], ["C", 0.8333, 0.1667, 0.4128], ["Si", 1.0, 0.5, 0.3721], ["Si", 0.1667, 0.8333, 0.3721], ["Si", 0.0, 0.0, 0.3721], ["Si", 0.1667, 0.3333, 0.3721], ["Si", 0.3333, 0.6667, 0.3721], ["Si", 0.3333, 0.1667, 0.3721], ["Si", 0.5, 0.5, 0.3721], ["Si", 0.6667, 0.8333, 0.3721], ["Si", 0.5, 1.0, 0.3721], ["Si", 0.6667, 0.3333, 0.3721], ["Si", 0.8333, 0.6667, 0.3721], ["Si", 0.8333, 0.1667, 0.3721], ["C", 0.1667, 0.6667, 0.3586], ["C", 0.3333, 0.0, 0.3586], ["C", 0.1667, 0.1667, 0.3586], ["C", 0.3333, 0.5, 0.3586], ["C", 0.5, 0.8333, 0.3586], ["C", 0.5, 0.3333, 0.3586], ["C", 0.6667, 0.6667, 0.3586], ["C", 0.8333, 0.0, 0.3586], ["C", 0.6667, 0.1667, 0.3586], ["C", 0.8333, 0.5, 0.3586], ["C", 0.0, 0.8333, 0.3586], ["C", 0.0, 0.3333, 0.3586], ["H", 0.1667, 0.6667, 0.3356], ["H", 0.3333, 0.0, 0.3356], ["H", 0.1667, 0.1667, 0.3356], ["H", 0.3333, 0.5, 0.3356], ["H", 0.5, 0.8333, 0.3356], ["H", 0.5, 0.3333, 0.3356], ["H", 0.6667, 0.6667, 0.3356], ["H", 0.8333, 0.0, 0.3356], ["H", 0.6667, 0.1667, 0.3356], ["H", 0.8333, 0.5, 0.3356], ["H", 0.0, 0.8333, 0.3356], ["H", 0.0, 0.3333, 0.3356], ["Si", 0.9979, 0.4943, 0.9987], ["Si", 0.1669, 0.8333, 0.0002], ["Si", 0.0017, 0.9965, 0.0011], ["Si", 0.1672, 0.3285, 0.9969], ["Si", 0.3448, 0.6756, 0.9972], ["Si", 0.3393, 0.1716, 0.9991], ["Si", 0.503, 0.5012, 0.0012], ["Si", 0.6705, 0.8325, 0.0033], ["Si", 0.5036, 0.0015, 0.0017], ["Si", 0.6664, 0.3358, 0.9999], ["Si", 0.8371, 0.6678, 0.0011], ["Si", 0.8342, 0.1616, 0.0012], ["C", 0.1699, 0.6651, 0.0107], ["C", 0.3351, 0.0017, 0.0125], ["C", 0.1696, 0.1666, 0.0123], ["C", 0.3331, 0.5013, 0.0109], ["C", 0.5028, 0.8347, 0.0152], ["C", 0.5016, 0.3343, 0.0148], ["C", 0.6695, 0.6654, 0.0144], ["C", 0.8373, 0.9988, 0.015], ["C", 0.6698, 0.17, 0.0133], ["C", 0.8353, 0.4994, 0.013], ["C", 0.0026, 0.8324, 0.0153], ["C", 0.0029, 0.3312, 0.0124], ["Si", 0.1675, 0.666, 0.053], ["Si", 0.3332, 0.0006, 0.0537], ["Si", 0.1674, 0.167, 0.0535], ["Si", 0.3324, 0.5002, 0.053], ["Si", 0.4997, 0.833, 0.0547], ["Si", 0.5001, 0.3332, 0.0545], ["Si", 0.6673, 0.666, 0.0546], ["Si", 0.8343, 0.9998, 0.0548], ["Si", 0.6673, 0.1677, 0.054], ["Si", 0.8335, 0.4997, 0.0538], ["Si", 0.0003, 0.8331, 0.0547], ["Si", 0.0011, 0.333, 0.0534], ["C", 0.1667, 0.5, 0.0675], ["C", 0.3333, 0.8333, 0.0675], ["C", 0.1667, 1.0, 0.0675], ["C", 0.3333, 0.3333, 0.0675], ["C", 0.5, 0.6667, 0.0675], ["C", 0.5, 0.1667, 0.0675], ["C", 0.6667, 0.5, 0.0675], ["C", 0.8333, 0.8333, 0.0675], ["C", 0.6667, 1.0, 0.0675], ["C", 0.8333, 0.3333, 0.0675], ["C", 0.0, 0.6667, 0.0675], ["C", 0.0, 0.1667, 0.0675], ["Si", 0.1667, 0.5, 0.1081], ["Si", 0.3333, 0.8333, 0.1081], ["Si", 0.1667, 1.0, 0.1081], ["Si", 0.3333, 0.3333, 0.1081], ["Si", 0.5, 0.6667, 0.1081], ["Si", 0.5, 0.1667, 0.1081], ["Si", 0.6667, 0.5, 0.1081], ["Si", 0.8333, 0.8333, 0.1081], ["Si", 0.6667, 1.0, 0.1081], ["Si", 0.8333, 0.3333, 0.1081], ["Si", 0.0, 0.6667, 0.1081], ["Si", 0.0, 0.1667, 0.1081], ["C", 0.1667, 0.6667, 0.1217], ["C", 0.3333, 0.0, 0.1217], ["C", 0.1667, 0.1667, 0.1217], ["C", 0.3333, 0.5, 0.1217], ["C", 0.5, 0.8333, 0.1217], ["C", 0.5, 0.3333, 0.1217], ["C", 0.6667, 0.6667, 0.1217], ["C", 0.8333, 0.0, 0.1217], ["C", 0.6667, 0.1667, 0.1217], ["C", 0.8333, 0.5, 0.1217], ["C", 0.0, 0.8333, 0.1217], ["C", 0.0, 0.3333, 0.1217], ["Si", 0.1667, 0.6667, 0.1622], ["Si", 0.3333, 0.0, 0.1622], ["Si", 0.1667, 0.1667, 0.1622], ["Si", 0.3333, 0.5, 0.1622], ["Si", 0.5, 0.8333, 0.1622], ["Si", 0.5, 0.3333, 0.1622], ["Si", 0.6667, 0.6667, 0.1622], ["Si", 0.8333, 0.0, 0.1622], ["Si", 0.6667, 0.1667, 0.1622], ["Si", 0.8333, 0.5, 0.1622], ["Si", 0.0, 0.8333, 0.1622], ["Si", 0.0, 0.3333, 0.1622], ["C", 1.0, 0.5, 0.1756], ["C", 0.1667, 0.8333, 0.1756], ["C", 0.0, 0.0, 0.1756], ["C", 0.1667, 0.3333, 0.1756], ["C", 0.3333, 0.6667, 0.1756], ["C", 0.3333, 0.1667, 0.1756], ["C", 0.5, 0.5, 0.1756], ["C", 0.6667, 0.8333, 0.1756], ["C", 0.5, 1.0, 0.1756], ["C", 0.6667, 0.3333, 0.1756], ["C", 0.8333, 0.6667, 0.1756], ["C", 0.8333, 0.1667, 0.1756], ["Si", 1.0, 0.5, 0.2162], ["Si", 0.1667, 0.8333, 0.2162], ["Si", 0.0, 0.0, 0.2162], ["Si", 0.1667, 0.3333, 0.2162], ["Si", 0.3333, 0.6667, 0.2162], ["Si", 0.3333, 0.1667, 0.2162], ["Si", 0.5, 0.5, 0.2162], ["Si", 0.6667, 0.8333, 0.2162], ["Si", 0.5, 1.0, 0.2162], ["Si", 0.6667, 0.3333, 0.2162], ["Si", 0.8333, 0.6667, 0.2162], ["Si", 0.8333, 0.1667, 0.2162], ["C", 0.1667, 0.6667, 0.2298], ["C", 0.3333, 0.0, 0.2298], ["C", 0.1667, 0.1667, 0.2298], ["C", 0.3333, 0.5, 0.2298], ["C", 0.5, 0.8333, 0.2298], ["C", 0.5, 0.3333, 0.2298], ["C", 0.6667, 0.6667, 0.2298], ["C", 0.8333, 0.0, 0.2298], ["C", 0.6667, 0.1667, 0.2298], ["C", 0.8333, 0.5, 0.2298], ["C", 0.0, 0.8333, 0.2298], ["C", 0.0, 0.3333, 0.2298], ["H", 0.1667, 0.6667, 0.2527], ["H", 0.3333, 0.0, 0.2527], ["H", 0.1667, 0.1667, 0.2527], ["H", 0.3333, 0.5, 0.2527], ["H", 0.5, 0.8333, 0.2527], ["H", 0.5, 0.3333, 0.2527], ["H", 0.6667, 0.6667, 0.2527], ["H", 0.8333, 0.0, 0.2527], ["H", 0.6667, 0.1667, 0.2527], ["H", 0.8333, 0.5, 0.2527], ["H", 0.0, 0.8333, 0.2527], ["H", 0.0, 0.3333, 0.2527], ["Si", 0.7808, 0.1835, 0.6936], ["O", 0.1026, 0.9666, 0.7259], ["O", 0.8566, 0.6873, 0.9661], ["O", 0.2034, 0.4763, 0.7196], ["Si", 0.6544, 0.3734, 0.6908], ["O", 0.3384, 0.2482, 0.7871], ["O", 0.9144, 0.0857, 0.796], ["O", 0.8322, 0.1383, 0.9671], ["O", 0.8315, 0.8369, 0.8841], ["O", 0.6889, 0.9788, 0.8724], ["O", 0.6226, 0.8577, 0.7255], ["Si", 0.099, 0.819, 0.6618], ["O", 0.9121, 0.9982, 0.8437], ["O", 0.9353, 0.4307, 0.8597], ["Si", 0.2387, 0.8427, 0.8633], ["O", 0.4383, 0.1528, 0.8251], ["B", 0.9648, 0.8786, 0.7354], ["O", 0.1936, 0.3594, 0.6225], ["Si", 0.3377, 0.5044, 0.6353], ["O", 0.1471, 0.9227, 0.8736], ["O", 0.5273, 0.0071, 0.6238], ["O", 0.4669, 0.6146, 0.7387], ["O", 0.7154, 0.4053, 0.8294], ["B", 0.4968, 0.7335, 0.7222], ["O", 0.4031, 0.7308, 0.7016], ["Si", 0.5081, 0.3532, 0.9516], ["O", 0.6678, 0.3402, 0.6195], ["O", 0.9315, 0.3218, 0.6825], ["O", 0.2019, 0.8061, 0.8298], ["O", 0.5106, 0.3877, 0.9178], ["Si", 0.269, 0.5774, 0.6911], ["O", 0.2203, 0.2231, 0.6722], ["Si", 0.2942, 0.3606, 0.8008], ["O", 0.8808, 0.9326, 0.7456], ["O", 0.3668, 0.2031, 0.9639], ["Si", 0.8081, 0.4787, 0.6333], ["O", 0.7146, 0.5124, 0.7119], ["O", 0.9489, 0.7033, 0.6781], ["O", 0.8389, 0.2721, 0.808], ["Si", 0.0308, 0.0949, 0.8192], ["O", 0.6527, 0.9634, 0.9266], ["O", 0.3526, 0.1117, 0.7075], ["O", 0.9579, 0.5163, 0.7134], ["Si", 0.8082, 0.1123, 0.9329], ["O", 0.2597, 0.735, 0.7813], ["O", 0.1524, 0.2698, 0.822], ["Si", 0.2018, 0.6719, 0.8134], ["O", 0.8086, 0.2594, 0.9234], ["O", 0.6346, 0.0158, 0.8217], ["O", 0.1349, 0.0261, 0.813], ["Si", 0.3168, 0.4587, 0.7398], ["O", 0.6476, 0.345, 0.9646], ["B", 0.0012, 0.4629, 0.6909], ["O", 0.3895, 0.7178, 0.9619], ["O", 0.1675, 0.6856, 0.8798], ["Si", 0.4466, 0.6044, 0.8429], ["O", 0.5083, 0.4918, 0.9663], ["Si", 0.9769, 0.8233, 0.8856], ["Si", 0.4103, 0.385, 0.8908], ["Si", 0.878, 0.4154, 0.8265], ["O", 0.4295, 0.4841, 0.8191], ["O", 0.615, 0.7445, 0.8438], ["O", 0.9642, 0.1325, 0.9213], ["O", 0.9584, 0.4872, 0.6226], ["Si", 0.5848, 0.0234, 0.8551], ["O", 0.6669, 0.2367, 0.7028], ["Si", 0.1213, 0.2823, 0.927], ["O", 0.3185, 0.6387, 0.8311], ["O", 0.4784, 0.5008, 0.6227], ["O", 0.004, 0.8284, 0.9194], ["O", 0.3356, 0.6463, 0.6225], ["Si", 0.9921, 0.5732, 0.8798], ["O", 0.0214, 0.066, 0.6226], ["Si", 0.7628, 0.9844, 0.7407], ["O", 0.6735, 0.8714, 0.6244], ["O", 0.299, 0.1515, 0.624], ["O", 0.4986, 0.3402, 0.6799], ["O", 0.3157, 0.9849, 0.7817], ["O", 0.9756, 0.4701, 0.9641], ["O", 0.9348, 0.5333, 0.9122], ["O", 0.9992, 0.9732, 0.9661], ["Si", 0.7703, 0.1029, 0.7991], ["O", 0.1257, 0.5612, 0.6761], ["B", 0.2839, 0.8601, 0.7678], ["O", 0.7026, 0.036, 0.768], ["Si", 0.3438, 0.251, 0.6962], ["O", 0.7005, 0.0524, 0.6702], ["O", 0.6264, 0.1872, 0.863], ["Si", 0.9991, 0.8302, 0.9532], ["O", 0.4728, 0.3253, 0.8655], ["Si", 0.1593, 0.1127, 0.6446], ["O", 0.1452, 0.8342, 0.9653], ["O", 0.2786, 0.8617, 0.7387], ["Si", 0.5464, 0.8688, 0.9537], ["Si", 0.6766, 0.0187, 0.6366], ["O", 0.0295, 0.544, 0.8115], ["O", 0.916, 0.7327, 0.735], ["Si", 0.2383, 0.946, 0.7147], ["Si", 0.7573, 0.8847, 0.8596], ["O", 0.0891, 0.9632, 0.662], ["O", 0.8133, 0.158, 0.6215], ["O", 0.832, 0.122, 0.7196], ["O", 0.7765, 0.4391, 0.666], ["O", 0.8165, 0.6297, 0.623], ["O", 0.1426, 0.8038, 0.6284], ["O", 0.2217, 0.8519, 0.686], ["O", 0.9214, 0.6693, 0.8691], ["O", 0.4153, 0.9236, 0.8653], ["O", 0.2463, 0.2924, 0.9051], ["O", 0.3435, 0.5144, 0.6694], ["Si", 0.305, 0.098, 0.8023], ["Si", 0.5658, 0.2777, 0.8452], ["O", 0.419, 0.5286, 0.8751], ["O", 0.2597, 0.428, 0.7727], ["O", 0.3372, 0.3336, 0.7248], ["O", 0.0921, 0.4143, 0.9195], ["Si", 0.9488, 0.4165, 0.9312], ["Si", 0.8886, 0.6209, 0.7092], ["O", 0.6621, 0.8317, 0.9685], ["O", 0.1637, 0.3083, 0.9615], ["O", 0.5141, 0.9918, 0.9668]]}, "definitions": "The barrier for holes is the channel's valence edge less the insulator's, and that for electrons is the insulator's conduction edge less the channel's. By our own rule, the glass's valence edge passes over one filled level for every 20 anions, which in oxides usually puts it 0.2 to 0.7 eV under the highest, and with nitrogen can put it further. Its conduction edge passes over up to as many empty levels that are spread over fewer than ten atoms.", "run_times": ["r²SCAN and HSE06 on the channel's crystal (8 atoms): 8 s on 16 vCPUs (Intel Xeon).", "melt, quench and vibrations of the glass with PET-MAD, 6 runs (118 atoms): 2,269 to 2,342 s each on 4 vCPUs (AMD EPYC).", "r²SCAN relaxation of the glass in the DFT code, 6 runs (118 atoms): 123 to 298 s each on 16 vCPUs (AMD EPYC).", "levels of the glass in the DFT code, once with HSE06 and twice with dielectric-dependent PBE0, 6 runs (118 atoms): 240 to 403 s each on 16 vCPUs (AMD EPYC, Intel Xeon).", "melt and quench of the insulator on the channel with PET-MAD, 10 runs (289 atoms): 617 to 1,754 s each on 16 vCPUs (AMD EPYC, Intel Xeon).", "r²SCAN relaxation of the stack in the DFT code, 10 runs (385 atoms): 186 to 475 s each on 16 vCPUs (Intel Xeon)."]}